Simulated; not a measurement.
{"formula": "ZnTa2O6", "space_group": "P4_2/mnm", "property": "point defect", "of": {"defect": "interstitial O"}, "method": {"name": "HSE06 supercell at one k-point, with the atoms held where r²SCAN left them after a search in PBEsol, and corrected for its size", "program": "VASP 6.6.1, with our DFT code for the band gap and the permittivities, and pydefect 0.10.1 for the correction", "known_error": "This sort of defect wasn't checked systematically, but donors' levels deeper than 0.1 eV were 0.3 eV from measured ones on average, and anion vacancies' 0.5 eV."}, "notes": ["Charges from 0 to −2 were calculated, in a supercell of 72 atoms whose images lie 9.5 Å apart. There, at one mean-value k-point, away from Γ, VASP relaxed nine defect structures with PBEsol, and then, with r²SCAN, the best at each charge that the defect held. A relaxation stops, often at its first step in the second functional, once it is predicted to gain under 4 meV more in the first or 8 meV in the second, and that gain is counted. One that runs out of steps may have up to 50 meV left. The size correction (after Kumagai and Oba) uses a static permittivity of 38 to 40 by axis.", "Only its likeliest places were calculated, so a lower one may have been missed. Only the nearest neighbours are listed, so longer bonds may be left out.", "In such a compound of Ta, HSE06's gap may be too wide as well as too narrow, and the levels' depths err with it.", "The remaining notes are on the crystal's structure and ground state.", "In a wide-gap oxide of Ti, V, Nb, Ta, Mo or W, the gap in r²SCAN is typically 0 to 15% below the measured edge of absorption, by our tests."], "caution": "Some of these results are doubtful; see the notes after them.", "values": {"host_band_gap_eV": 4.47, "stable_charges": null, "transition_levels": [{"charges": "0/-2", "above_valence_band_eV": 2.53, "below_conduction_band_eV": 1.94}]}, "structure": {"cell": {"a": 4.739, "c": 9.188}, "sites": [["Zn", "2a", 0, 0, 0], ["Ta", "4e", 0, 0, 0.332], ["O", "4f", 0.3109, 0.3109, 0], ["O", "8j", 0.2957, 0.2957, 0.323]], "relaxed_in": "r²SCAN", "starting_structure": "a calculated one from the Materials Cloud three-dimensional crystals database, as copied in the data set Massive Atomic Diversity"}, "ground_state": {"method": "r²SCAN", "program": "our DFT code", "energy_above_hull_meV_per_atom": 7, "magnetic_order": "none"}, "notes_on_the_results": {"notes": ["VASP then ran HSE06 on three of the defect's structures and on the perfect cell, with the atoms held. Those are the states that were stable in r²SCAN or might become so, and the hybrid hasn't tested any other charge. The valence-band top is the perfect cell's highest level, moved by r²SCAN's step from its k-point to the true top, and the gap of 4.5 eV is HSE06's by our DFT code. These values leave out spin–orbit coupling, which narrows the ground state's gap by 0.02 eV.", "The study in r²SCAN has these doubts. A separate search, for the crystal's doping limits, found this defect lower, with a formation energy at the valence-band top of 12.02 eV at a charge of −3. So which charges are stable isn't settled, nor is any level or energy that this undercuts. The hybrid ran only on its structures, so a level beside a charge of −3 isn't settled here either.", "As the Fermi level rises through the gap, the defect's charge seems to go from 0 to −2. (0/−2) lies 2.53 eV above the valence-band top and 1.94 eV below the conduction-band bottom. It takes more than one electron at once (negative U), and there the charge −1 lies 0.23 eV higher. No positive state was found to be stable in the gap.", "Counting from the valence-band top, the study from r²SCAN's energies, in the same gap, has (0/−2) at 2.47 eV.", "At a charge of −2, it has 1 Zn at 1.97 Å, 2 Ta at 1.99 Å and 4 O at 2.23 to 2.37 Å. At a charge of 0, it has 1 O at 1.49 Å.", "At a charge of 0, HSE06 leaves a force of 1.2 eV/Å, net of any in the perfect cell, on an atom, so that state might gain up to some tenths of an eV by relaxing.", "No run was made at a positive charge, since the search stops where PBEsol shows no level of the defect's own for more holes, so such a state isn't ruled out.", "The remaining notes are on the crystal's structure and ground state.", "The crystal lies 7 meV per atom above another structure of this formula, a measured one (COD 2002311) in space group Pbcn."]}, "run_times": {"this_property": ["Our DFT code, r²SCAN single point (18 atoms, 75 k-points): 10 s on 4 vCPUs (AMD EPYC).", "Our DFT code, HSE06 single point with band energies (18 atoms, 32 k-points, bands at 1 k-point): 25 s on 16 vCPUs (AMD EPYC).", "Our DFT code, r²SCAN single point with band energies (18 atoms, 108 k-points, bands at 4 k-points): 9 s on 4 vCPUs (AMD EPYC).", "Our DFT code, r²SCAN DFPT Γ-point phonons, permittivity and Born charges with their ground state (18 atoms, 75 k-points, further k-points of its own for the field's response): 22 s on 16 vCPUs (AMD EPYC).", "pydefect, finite-size charge corrections, 8 runs: 2 to 3 s each on 4 vCPUs, summing to 21 s.", "Its runs, timed or not, include those on the perfect crystal, and the semilocal search for the defect's structures."]}}